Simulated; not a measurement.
{"material": "amorphous SiO₂/largely crystalline HfO₂ with an oxide layer of 50% Al and 50% Zr", "family": "dipole layers between amorphous silica and largely crystalline hafnia", "design": {"dopant": "Al", "codopant": "Zr", "share": 50}, "added_cations_1e14_per_cm2": {"Al": 3.63, "Zr": 3.63}, "method": "Learned potentials made this structure. NEP89 quenched the two films, and PET-MAD relaxed them, and then, with every mass set to 25 u, melted the middle of the stack at 5000 K, held it at 3200 K for 4.5 ps, cooled it to 1400 K in 9 ps and then to 100 K, and relaxed it. r²SCAN at 500 eV (PAW, Γ point, dipole correction) then relaxed it for up to 12 steps, towards 0.12 eV/Å. Atoms tagged 0 stayed where the potentials put them, and those tagged 2 moved as one body. The undoped stacks' and crystalline oxides' values were calculated beforehand in the DFT code, with the same PAW files. A threshold shift is the vacuum step of a blank, which is the same stack with a layer of HfO₂, less this stack's.", "check_against_measurements": "This method missed its check: for six elements, differences between mean shifts were 0.32 V off, where 0.25 was allowed and predicting no change gives 0.44. That supports a large change's direction, and not its size. The other quantities are unchecked. Measured with Al alone, in other stacks: +40 mV for each 10¹⁴/cm² (Suarez-Segovia et al., IEEE Electron Device Letters), and +0.12 V for 0.56 nm of its oxide (Zheng et al., IEEE Transactions on Electron Devices, 2022). No measured shift was compared for Zr.", "limits": "There is no silicon channel, gate metal or fixed charge, and the layer was put at the interface by hand. The potentials have no explicit long-range electrostatics. PET-MAD's energies favour large dipoles more than r²SCAN's do, so it probably exaggerates differences between layers. The slab's free faces can set its gap. The melt's height is fixed by an assumed volume for each oxide, which the added thickness mostly repeats.", "note": "This is one small glass. Its step scatters from glass to glass by 0.6 to 1.2 V, depending on the layer, so only the mean of many is a prediction. A state's shares are as the DFT code divides it among the atoms, and another division would give other shares.", "zero_of_the_shifts": "The blank only adds HfO₂ to HfO₂, which should shift nothing, yet its vacuum step lies 0.26 ± 0.05 V from that of the stack with no layer, for an unknown cause. So the zero of these shifts is unsure by about that much, and those from the blank were mostly more negative than the measured ones.", "threshold_shift_of_all_cells_V": {"mean": 0.092, "standard_error": 0.076, "cells": 128, "mean_from_the_stack_with_no_layer": 0.357}, "r2SCAN": {"vacuum_step_hafnia_less_silica_eV": -0.367, "slab_gap_eV": 3.484, "highest_filled_state_shares": {"Si": 0.0, "O": 0.96, "Hf": 0.04, "Zr": 0.0, "Al": 0.0}, "lowest_empty_state_shares": {"Si": 0.03, "O": 0.3, "Hf": 0.09, "Zr": 0.58, "Al": 0.0}, "threshold_shift_V": -1.177, "largest_force_left_eV_per_angstrom": 0.069, "dopants": {"Al": {"effective_coordination_number": 4.19, "oxygen_bond_angstrom": 1.795, "share_of_its_oxygens_on_Si": 0.31, "share_of_its_oxygens_on_Hf": 0.62}, "Zr": {"effective_coordination_number": 4.85, "oxygen_bond_angstrom": 2.071, "share_of_its_oxygens_on_Si": 0.45, "share_of_its_oxygens_on_Hf": 0.7}}, "Si_O_Si_bridges": 38, "oxygens_on_one_Si": 20, "O_O_bonds": 0}, "structure_from_the_learned_potentials": {"cell_angstrom": [10.5, 10.5, 29.0], "elements": "Si O Si Si Si O O O O Si O O Si O O O O O Si O O Si O O Si Si O Si O Si O O O O Si O O Si O Si O O O Si Si O Si Si Si O Si O O O Si O O O O O O O O Si O O O O O Si O O Hf O Hf O O O O O O Hf O O O Hf Hf O Hf O O Hf Hf Hf O O Hf O Hf O O Hf Hf Hf O Hf O O O Hf O O Hf Hf Hf O O O O O O Hf O O Hf O O O O O O O O O O Hf O O Hf Hf O O O O Zr O Zr Al Zr O O O O O O O O O O Zr O O Al O Al Al", "tags": "0000100111000100000111001101100111011011100001101100001110011011110010002212121222122121222221112111211221222211221221211221112222211111121111111111111111111111111111", "positions_angstrom": [[8.664, 9.329, 6.35], [10.185, 8.838, 6.289], [7.684, 6.596, 6.203], [7.259, 2.282, 8.629], [7.769, 9.087, 11.657], [2.057, 10.131, 6.271], [5.978, 1.662, 7.836], [4.133, 8.343, 12.444], [8.134, 7.851, 12.729], [2.831, 2.404, 9.15], [9.453, 3.037, 5.356], [3.985, 9.291, 7.746], [4.941, 5.082, 6.376], [2.152, 9.972, 10.385], [10.035, 4.465, 7.606], [1.264, 8.725, 8.335], [8.048, 9.364, 7.87], [1.68, 3.224, 8.403], [7.469, 8.053, 8.67], [5.701, 2.315, 13.05], [3.264, 7.656, 9.641], [5.331, 1.636, 14.467], [6.226, 5.941, 5.86], [8.746, 0.332, 5.74], [5.307, 4.366, 9.27], [4.781, 9.665, 11.812], [8.416, 2.32, 7.514], [2.315, 0.67, 11.437], [4.227, 3.168, 9.288], [5.539, 1.998, 6.29], [4.389, 0.881, 6.019], [10.31, 9.621, 13.91], [0.834, 7.879, 10.87], [7.396, 1.754, 10.158], [3.386, 0.126, 7.061], [2.369, 2.074, 10.662], [0.667, 4.877, 10.111], [2.026, 5.938, 6.224], [6.401, 9.77, 12.153], [7.242, 6.892, 13.789], [6.838, 3.838, 8.981], [6.88, 1.986, 5.367], [7.811, 8.13, 5.602], [4.512, 8.522, 9.048], [0.859, 4.606, 8.52], [0.615, 3.616, 12.611], [9.996, 0.388, 12.902], [1.22, 8.806, 6.714], [1.016, 4.89, 11.712], [5.488, 4.756, 10.828], [9.922, 4.499, 5.977], [8.8, 5.603, 5.581], [1.813, 5.718, 7.825], [5.887, 7.891, 8.529], [3.992, 7.84, 17.986], [2.505, 5.455, 12.023], [6.763, 7.848, 15.059], [4.932, 5.23, 7.98], [3.539, 5.602, 5.758], [3.755, 0.397, 12.18], [0.968, 0.707, 12.331], [0.9, 5.006, 5.46], [4.901, 9.583, 10.2], [1.861, 8.508, 9.793], [7.818, 8.312, 10.236], [10.324, 5.881, 12.412], [4.967, 3.49, 6.066], [1.839, 7.519, 5.971], [0.436, 8.527, 16.221], [8.409, 1.913, 5.943], [7.998, 6.759, 7.818], [3.024, 1.074, 8.304], [6.289, 5.194, 22.118], [7.401, 3.444, 21.827], [4.88, 3.222, 19.585], [10.122, 10.441, 21.63], [4.69, 8.479, 16.62], [7.732, 1.695, 23.641], [8.249, 10.224, 15.457], [4.923, 1.691, 23.593], [10.121, 3.437, 21.626], [3.625, 10.441, 23.216], [3.56, 6.391, 15.13], [2.153, 10.44, 21.824], [7.402, 10.446, 21.828], [10.341, 7.227, 19.512], [1.037, 1.691, 22.107], [5.749, 4.556, 15.872], [1.039, 8.691, 22.109], [2.481, 8.692, 23.639], [2.48, 1.694, 23.632], [8.877, 3.441, 23.214], [1.039, 5.19, 22.108], [1.86, 4.951, 18.398], [9.047, 1.432, 19.076], [5.358, 0.018, 14.536], [6.29, 8.695, 22.116], [3.814, 1.615, 19.892], [7.056, 6.785, 19.234], [6.408, 4.895, 19.977], [4.873, 10.444, 21.633], [2.678, 0.085, 19.613], [3.702, 6.585, 13.157], [8.876, 10.443, 23.216], [7.734, 5.192, 23.644], [1.44, 6.918, 15.82], [10.175, 1.692, 23.586], [4.923, 5.193, 23.592], [2.151, 6.941, 21.826], [6.287, 1.694, 22.117], [7.491, 6.388, 17.214], [8.774, 5.618, 19.338], [3.626, 6.94, 23.218], [3.623, 3.441, 23.216], [7.725, 10.245, 19.445], [10.12, 6.94, 21.626], [4.923, 8.691, 23.589], [6.495, 8.66, 20.024], [2.48, 5.191, 23.638], [5.182, 6.716, 18.227], [10.15, 3.705, 18.3], [8.879, 6.942, 23.217], [7.733, 8.698, 23.643], [1.105, 1.422, 19.904], [8.32, 3.346, 19.637], [3.686, 8.948, 19.049], [4.872, 6.942, 21.633], [10.175, 5.189, 23.582], [4.872, 3.441, 21.634], [2.152, 3.443, 21.821], [10.175, 8.686, 23.585], [6.692, 1.95, 19.982], [1.055, 8.728, 19.966], [6.755, 10.332, 17.789], [0.255, 6.289, 17.641], [6.361, 9.654, 15.971], [0.966, 5.471, 20.026], [7.401, 6.945, 21.833], [0.434, 1.841, 18.08], [9.566, 4.267, 13.759], [4.876, 2.579, 17.625], [6.72, 1.923, 15.502], [2.349, 0.765, 17.662], [2.695, 6.844, 17.581], [9.118, 5.063, 16.976], [8.994, 3.404, 15.556], [6.668, 3.173, 11.516], [3.31, 2.097, 16.872], [5.553, 6.409, 16.116], [9.089, 10.052, 11.777], [3.995, 2.099, 15.239], [0.185, 5.421, 15.325], [7.566, 3.607, 17.795], [1.968, 3.228, 17.271], [8.296, 5.849, 14.374], [8.141, 3.936, 12.393], [5.78, 6.296, 13.395], [9.266, 1.59, 13.666], [3.546, 4.599, 19.222], [0.096, 7.824, 12.662], [10.141, 0.979, 16.356], [8.763, 8.44, 19.083], [9.984, 9.831, 15.675], [1.666, 7.472, 13.778], [8.63, 1.612, 15.37], [6.259, 3.153, 16.713]]}, "structure_after_r2SCAN": {"cell_angstrom": [10.5, 10.5, 29.0], "elements": "Si O Si Si Si O O O O Si O O Si O O O O O Si O O Si O O Si Si O Si O Si O O O O Si O O Si O Si O O O Si Si O Si Si Si O Si O O O Si O O O O O O O O Si O O O O O Si O O Hf O Hf O O O O O O Hf O O O Hf Hf O Hf O O Hf Hf Hf O O Hf O Hf O O Hf Hf Hf O Hf O O O Hf O O Hf Hf Hf O O O O O O Hf O O Hf O O O O O O O O O O Hf O O Hf Hf O O O O Zr O Zr Al Zr O O O O O O O O O O Zr O O Al O Al Al", "tags": "0000100111000100000111001101100111011011100001101100001110011011110010002212121222122121222221112111211221222211221221211221112222211111121111111111111111111111111111", "positions_angstrom": [[8.664, 9.329, 6.35], [10.185, 8.838, 6.289], [7.684, 6.596, 6.203], [7.259, 2.282, 8.629], [7.87, 8.999, 11.633], [2.057, 10.131, 6.271], [5.978, 1.662, 7.836], [4.256, 8.204, 12.404], [8.26, 7.755, 12.683], [2.838, 2.403, 9.149], [9.453, 3.037, 5.356], [3.985, 9.291, 7.746], [4.941, 5.082, 6.376], [2.208, 9.924, 10.366], [10.035, 4.465, 7.606], [1.264, 8.725, 8.335], [8.048, 9.364, 7.87], [1.68, 3.224, 8.403], [7.469, 8.053, 8.67], [5.788, 2.17, 12.981], [3.282, 7.62, 9.61], [5.422, 1.433, 14.371], [6.226, 5.941, 5.86], [8.746, 0.332, 5.74], [5.295, 4.382, 9.287], [4.862, 9.568, 11.825], [8.416, 2.32, 7.514], [2.404, 0.607, 11.427], [4.227, 3.178, 9.273], [5.539, 1.998, 6.29], [4.389, 0.881, 6.019], [10.431, 9.486, 13.808], [0.874, 7.81, 10.845], [7.43, 1.717, 10.129], [3.386, 0.126, 7.061], [2.447, 2.02, 10.664], [0.654, 4.856, 10.094], [2.026, 5.938, 6.224], [6.494, 9.667, 12.109], [7.398, 6.752, 13.714], [6.824, 3.825, 9.01], [6.88, 1.986, 5.367], [7.811, 8.13, 5.602], [4.512, 8.522, 9.048], [0.859, 4.606, 8.52], [0.683, 3.466, 12.518], [10.094, 0.273, 12.826], [1.22, 8.806, 6.714], [1.077, 4.773, 11.673], [5.479, 4.772, 10.843], [9.922, 4.499, 5.977], [8.8, 5.603, 5.581], [1.813, 5.718, 7.825], [5.887, 7.891, 8.529], [4.18, 7.558, 17.871], [2.582, 5.307, 11.938], [6.959, 7.668, 15.019], [4.932, 5.23, 7.98], [3.539, 5.602, 5.758], [3.817, 0.29, 12.193], [1.062, 0.641, 12.313], [0.9, 5.006, 5.46], [4.926, 9.561, 10.203], [1.883, 8.471, 9.78], [7.875, 8.229, 10.215], [10.411, 5.75, 12.398], [4.967, 3.49, 6.066], [1.839, 7.519, 5.971], [0.488, 8.225, 16.034], [8.409, 1.913, 5.943], [7.998, 6.759, 7.818], [3.024, 1.074, 8.304], [6.492, 4.84, 21.999], [7.603, 3.09, 21.708], [5.079, 2.889, 19.474], [10.325, 10.087, 21.511], [4.855, 8.213, 16.504], [7.934, 1.341, 23.522], [8.364, 10.019, 15.33], [5.125, 1.337, 23.474], [10.324, 3.083, 21.506], [3.827, 10.087, 23.097], [3.711, 6.127, 15.013], [2.355, 10.086, 21.705], [7.605, 10.092, 21.709], [10.518, 6.89, 19.413], [1.24, 1.337, 21.988], [5.885, 4.292, 15.76], [1.242, 8.337, 21.99], [2.683, 8.338, 23.52], [2.682, 1.34, 23.513], [9.08, 3.087, 23.095], [1.242, 4.836, 21.988], [2.101, 4.67, 18.292], [9.228, 1.086, 18.98], [5.442, -0.188, 14.412], [6.492, 8.341, 21.997], [3.997, 1.299, 19.789], [7.223, 6.457, 19.136], [6.604, 4.557, 19.864], [5.076, 10.09, 21.514], [2.868, -0.227, 19.516], [3.826, 6.41, 13.063], [9.079, 10.089, 23.097], [7.936, 4.838, 23.524], [1.584, 6.646, 15.736], [10.377, 1.338, 23.467], [5.126, 4.838, 23.473], [2.354, 6.587, 21.706], [6.489, 1.34, 21.998], [7.662, 6.072, 17.112], [8.954, 5.286, 19.195], [3.828, 6.586, 23.098], [3.825, 3.087, 23.097], [7.9, 9.914, 19.351], [10.322, 6.586, 21.507], [5.126, 8.337, 23.47], [6.677, 8.322, 19.902], [2.683, 4.837, 23.519], [5.368, 6.434, 18.101], [10.28, 3.364, 18.21], [9.082, 6.587, 23.098], [7.936, 8.343, 23.524], [1.29, 1.092, 19.801], [8.495, 2.998, 19.54], [3.886, 8.648, 18.953], [5.074, 6.588, 21.514], [10.378, 4.835, 23.463], [5.074, 3.087, 21.515], [2.355, 3.089, 21.702], [10.378, 8.332, 23.466], [6.872, 1.599, 19.87], [1.249, 8.366, 19.841], [6.933, 10.029, 17.692], [0.458, 5.985, 17.54], [6.472, 9.466, 15.863], [1.17, 5.125, 19.905], [7.604, 6.591, 21.714], [0.6, 1.532, 17.995], [9.661, 4.083, 13.709], [5.026, 2.261, 17.506], [6.823, 1.669, 15.402], [2.509, 0.454, 17.548], [2.881, 6.578, 17.47], [9.284, 4.767, 16.951], [9.08, 3.188, 15.484], [6.7, 3.135, 11.48], [3.444, 1.806, 16.776], [5.753, 6.154, 15.99], [9.165, 9.986, 11.701], [4.08, 1.884, 15.13], [0.338, 5.165, 15.212], [7.698, 3.287, 17.715], [2.12, 2.934, 17.199], [8.436, 5.694, 14.28], [8.21, 3.833, 12.319], [5.931, 6.16, 13.348], [9.344, 1.457, 13.593], [3.783, 4.302, 19.094], [0.232, 7.675, 12.667], [10.269, 0.741, 16.251], [8.942, 8.103, 18.979], [10.088, 9.602, 15.572], [1.837, 7.29, 13.706], [8.739, 1.397, 15.295], [6.394, 2.902, 16.62]]}, "run_times": ["melt and quench of 2 cells with the learned potential PET-MAD, 64 runs (166 atoms): 2,160 to 4,729 s each on 4 vCPUs (Intel Xeon).", "r²SCAN relaxation, 128 runs (166 atoms): 83 to 837 s each on 16 vCPUs (AMD EPYC, Intel Xeon).", "HSE06 single point, 4 runs (166 atoms): 379 to 714 s each on 16 vCPUs (AMD EPYC, Intel Xeon)."]}